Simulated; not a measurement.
{"formula": "ScHf2Co", "space_group": "Cmcm", "property": "orbital make-up of the electronic states", "method": {"name": "r²SCAN, with Löwdin's projections of the states", "program": "our DFT code", "known_error": "In our tests on 61 crystals, our DFT code and VASP agreed within 0.05 eV on a centre and 1 point on a share nine times in ten, but another choice of orbitals often changes a share by 10 to 60% of itself, and typically moves a centre by 0.1 eV, or by 0.3 for an early metal's d and 0.7 for a metal's p."}, "notes": ["Our DFT code projects the states on free atoms' orbitals, made orthogonal by Löwdin's method, and our own script averages over energy, so counts and shares are approximate.", "A shell's centre is the mean energy of the middle 80% of its filled states, over all its element's atoms, and its marks are the means around their 10% and 90% points. Its count includes its share of the bonds, so a formally empty shell has one too.", "Energies are from the Fermi level, and states are counted down to −12 eV, or −17 for Sc 3d and Hf 5d. A shell may have gaps between its marks, so its centre is a mean and needn't be a level. Weight in a distant band can pull a mark far out, and the centre too.", "Densities of states are of both spins, and are converged to about 5%, except beside narrow peaks and in dips. Those at the Fermi level are averaged over about 0.1 eV, so beside a steep edge they take in its tail.", "The rest of the states lies in shells that aren't named, such as most elements' outer s, or in no orbital, as between the atoms. Most metals' empty p shells aren't projected on, so their neighbours' counts and shares take in part of that weight.", "The d shell of Sc is wide enough to take in part of the neighbours' states, so its weight in the filled states and at the Fermi level can be too high.", "These states are calculated without spin–orbit coupling, which would split Hf 5d.", "The remaining notes are on the crystal's structure and ground state.", "r²SCAN puts the magnetic metals Cr, Fe and Co too low in energy beside many of their compounds, so one that has been made can seem unstable, most of all where that element is among its competing phases."], "caution": "The crystal's structure or ground state is in some doubt; see the notes after the results.", "structure": {"cell": {"a": 4.321, "b": 10.669, "c": 6.797}, "sites": [["Sc", "4c", 0, 0.0485, 0.25], ["Hf", "8f", 0, 0.3512, 0.0363], ["Co", "4c", 0, 0.7992, 0.25]], "relaxed_in": "r²SCAN", "starting_structure": "a calculated one from the Alexandria database"}, "values": {"filled_shells": {"Sc 3d": {"electrons_per_atom": 1.8, "centre_eV": -1.39, "lower_mark_eV": -3.2, "upper_mark_eV": -0.2}, "Hf 5d": {"electrons_per_atom": 3.2, "centre_eV": -1.84, "lower_mark_eV": -3.3, "upper_mark_eV": -0.4}, "Co 3d": {"electrons_per_atom": 7.9, "centre_eV": -1.98, "lower_mark_eV": -2.8, "upper_mark_eV": -1.0}}, "states_at_the_fermi_level_per_eV_per_atom": 0.98, "mean_states_per_eV_per_atom_in_ranges_from_the_fermi_level": {"−1.5 to 0 eV": 0.94, "−0.3 to 0 eV": 0.91, "0 to 0.3 eV": 0.92, "0 to 1.5 eV": 0.99}, "shares_at_the_fermi_level_percent": {"Hf 5d": 40, "Sc 3d": 27, "Co 3d": 14, "the rest": 19}, "states_at_the_fermi_level_per_eV_per_atom_of_its_element": {"Sc 3d": 1.06, "Hf 5d": 0.78, "Co 3d": 0.56}}, "ground_state": {"method": "r²SCAN", "program": "our DFT code", "energy_above_hull_meV_per_atom": 124, "magnetic_order": "ferromagnetic", "kind_of_order_is_decided_in_this_method": false}, "notes_on_the_results": {"notes": ["Within 1.5 eV of the Fermi level the density of states, per eV and atom and averaged over about 0.1 eV, is highest (1.58) at +1.40 eV. Within 1.5 eV of the Fermi level it is lowest (0.69) at +0.65 eV.", "The remaining notes are on the crystal's structure and ground state.", "The magnetic order is undecided, since the lowest states are too close to rank with confidence. DFT often gives a metal weak moments that the real one lacks, so this one's may not be real."]}, "run_times": {"this_property": ["Our DFT code, r²SCAN single point with density of states (8 atoms, 486 k-points, 2,560-point k-mesh for the density of states, spin-polarised): 2.3 min on 16 vCPUs (Intel Xeon)."]}}